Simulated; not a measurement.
{"formula": "CaLaCrMoO6", "space_group": "Pc", "property": "a calculation that gave no result", "of": {"calculation": "magnetocrystalline anisotropy", "settings": {"functional": "r2SCAN", "self-consistent": false}}, "method": {"name": "magnetocrystalline anisotropy, for the crystal as relaxed in r²SCAN+U (U = 1 eV on Cr and 2.7 eV on Mo)", "program": "dft"}, "notes": ["The remaining notes are on the crystal's structure and ground state.", "The gap in r²SCAN+U may be too narrow, but a U on Mo or W can also open a gap in a crystal that is really a metal.", "r²SCAN+U can choose the wrong magnetic order, or give one to a crystal that really has none."], "structure": {"cell": {"a": 5.518, "b": 5.595, "c": 9.573, "beta": 125.93}, "sites": [["Ca", "2a", 0, 0.2031, 0], ["La", "2a", 0.4812, 0.286, 0.5042], ["Cr", "2a", 0.7375, 0.2502, 0.2511], ["Mo", "2a", 0.2393, 0.2497, 0.7524], ["O", "2a", 0.0643, 0.0364, 0.2905], ["O", "2a", 0.402, 0.4585, 0.2086], ["O", "2a", 0.4889, 0.0307, 0.7067], ["O", "2a", 0.5761, 0.2661, 1.0029], ["O", "2a", 0.9111, 0.2274, 0.4996], ["O", "2a", 0.9853, 0.4639, 0.7997]], "relaxed_in": "r²SCAN+U (U = 1 eV on Cr and 2.7 eV on Mo)", "starting_structure": "a calculated one from the Materials Project"}, "ground_state": {"method": "r²SCAN+U", "program": "dft", "energy_above_hull_meV_per_atom": 19, "magnetic_order": "ferrimagnetic"}, "notes_on_the_results": {"notes": ["The anisotropy is not settled, since the spins' response to spin–orbit coupling comes out unstable. An unstable response may be the method's fault, or the calculated collinear order may be no minimum."]}, "run_times": {"this_calculation": ["r²SCAN single point with force-theorem magnetic anisotropy, stopped by an error, 3 runs (20 atoms, 40 k-points, spin-polarised): 53 s to 1.8 min each on 16 vCPUs (AMD EPYC), summing to 3.6 min."]}}